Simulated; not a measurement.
{"formula": "CsPb(HF2)3", "space_group": "R-3", "property": "effective masses", "method": {"name": "r²SCAN without spin–orbit coupling or phonons, as the bare bands' conductivity masses, averaged over each edge's carriers at 300 K", "program": "The DFT code and BoltzTraP2 26.3.1"}, "notes": ["A carrier's mass is the harmonic mean over directions.", "The distance to the next band is the least at one k-point, among the states within 0.1 eV of the edge.", "A density-of-states mass gives the effective density of states at 300 K, and can lie under the conductivity mass where a band isn't parabolic.", "Spin–orbit coupling on its heavy atoms can change the masses markedly.", "Coordinates of k are in the reciprocal axes of the conventional cell.", "The remaining notes are on the crystal's structure and ground state.", "Without spin–orbit coupling, the gap in r²SCAN of a halide of Tl or Pb is typically about 10% too narrow.", "With spin–orbit coupling a gap in r²SCAN is usually too narrow, so it needn't be nearer the real one than the gap without."], "caution": "Some of these results are doubtful; see the notes after them.", "values": {"electron_mass_mₑ": 1.5, "electron_masses_by_direction_mₑ": {"in the ab plane": 1.4, "along c": 1.8}, "electron_density_of_states_mass_mₑ": 4.5, "effective_density_of_conduction_states_at_300_K_per_cm3": 2.4e+20, "conduction_bottom_at": "zone-boundary point k = (0.5, 0, 0.5)", "distance_to_the_next_conduction_band_eV": 0.19, "hole_mass_mₑ": 9.7, "hole_masses_by_direction_mₑ": {"in the ab plane": 8.5, "along c": 13}, "hole_density_of_states_mass_mₑ": 7.7, "effective_density_of_valence_states_at_300_K_per_cm3": 5.4e+20, "valence_top_at": "zone-boundary point k = (0, 1, 0.5)", "distance_to_the_next_valence_band_eV": 1.54}, "structure": {"cell": {"a": 8.159, "c": 8.879}, "sites": [["Cs", "3a", 0, 0, 0], ["Pb", "3b", 0, 0, 0.5], ["H", "9e", 0.5, 0, 0], ["F", "18f", 0.01, 0.231, 0.3151]], "relaxed_in": "r²SCAN", "starting_structure": "a calculated one from the Alexandria database"}, "ground_state": {"method": "r²SCAN", "program": "dft", "energy_above_hull_meV_per_atom": 56, "magnetic_order": "none"}, "notes_on_the_results": {"on_the_method": {"known_error": "We have no test on bands as narrow as its holes', whose masses depend strongly on the functional, and whose real carriers often hop as small polarons."}}, "run_times": {"this_property": ["r²SCAN single point with band energies (11 atoms, 54 k-points, bands at 50 k-points): 9 s on 4 vCPUs (Intel Xeon).", "r²SCAN single point with band energies, 4 runs (11 atoms, 54 k-points): from 7 s (bands at 284 k-points) to 7 s (bands at 320 k-points) on 16 vCPUs, summing to 28 s.", "BoltzTraP2, band interpolation and Boltzmann transport (11 atoms, 3 bands, 560 irreducible k-points): 4 s on 4 vCPUs (AMD EPYC).", "Together these used 8.3 vCPU-minutes."]}}